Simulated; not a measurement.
{"formula": "LiP5", "space_group": "Pna2_1", "property": "spin–orbit splittings at the band edges", "method": {"name": "r²SCAN with spin–orbit coupling", "program": "dft", "known_error": "In our tests on 11 semiconductors with no atom heavier than tellurium, r²SCAN's split-off energies were typically 5% under the measured ones (in Carrier and Wei, arXiv:cond-mat/0403409), while its gaps are usually too narrow, and its spin splittings have had only one test against measurement (Sakano et al., arXiv:1205.3005)."}, "notes": ["The bands, and so the gap, were made self-consistent with spin–orbit coupling, with no atom moved.", "Coordinates of k are in the reciprocal axes of the conventional cell.", "The remaining notes are on the crystal's structure and ground state.", "The gap in r²SCAN is typically 20 to 30% too narrow, by our tests."], "structure": {"cell": {"a": 10.52, "b": 6.689, "c": 6.588}, "sites": [["Li", "4a", 0.0781, 0.0373, 0], ["P", "4a", 0.0854, 0.5836, 0.3738], ["P", "4a", 0.0927, 0.5953, 0.858], ["P", "4a", 0.1304, 0.1105, 0.6306], ["P", "4a", 0.1915, 0.4459, 0.1154], ["P", "4a", 0.1919, 0.4214, 0.6154]], "relaxed_in": "r²SCAN", "starting_structure": "a measured one from the Crystallography Open Database"}, "values": {"r²SCAN_gap_without_the_coupling_eV": 1.51, "r²SCAN_gap_with_the_coupling_eV": 1.5, "valence_top_at": "near k = (0.25, 0.34, 0)", "conduction_bottom_at": "near k = (0.17, 0.35, 0)", "valence_spin_splitting_meV": 3, "conduction_spin_splitting_meV": 2}, "ground_state": {"method": "r²SCAN", "program": "dft", "energy_above_hull_meV_per_atom": 13, "magnetic_order": "none"}, "notes_on_the_results": {"notes": ["Without the coupling, neither edge is a threefold level that lies clear of the other bands, so no split-off energy is given.", "Spins at the valence edge: the band's two branches lie 2.6 meV apart. The edge is a valley away from the k-points at which time reversal makes them meet, so it has no linear coefficient.", "Spins at the conduction edge: the band's two branches lie 1.8 meV apart. The edge lies 0.169 Å⁻¹ from the zone-boundary point k = (0, 0.5, 0), where time reversal makes them meet, and 153 meV lower than the band there. That is more than the splitting, so the edge has been moved by something else, and no linear coefficient describes it."]}, "run_times": {"this_property": ["r²SCAN+SOC single point with band energies (24 atoms, 24 k-points, with a search for the band edges over many further k-points): 2.7 min on 16 vCPUs (AMD EPYC)."]}}